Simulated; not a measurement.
{"formula": "As2Se3", "space_group": "C2/m", "property": "a dopant's or impurity's charge states, levels and formation energy", "of": {"defect": "Ti on As's site", "site": ["As", "4i", 0.2954, 0, 0.8623]}, "series": ["Guests on As's site in As2Se3 (C2/m)", "Ti on As's site in different crystals"], "results": {"r²SCAN+rVV10": {"method": {"name": "r²SCAN+rVV10 supercell at one k-point, searched from several starting structures in PBEsol, corrected for its size, and set against HSE06's band edges", "program": "VASP 6.6.1 for the supercells and the alignment of the band edges, and our DFT code for the host's permittivities, gap in HSE06 and competing phases, with our own scripts for the search, the relaxations and the size correction", "known_error": "As it's run here, against 45 measured levels of 3d metals on a site (19 in Si or Ge), this method was 0.21 eV off on average, or 17% of the gap (101% at worst), and mostly too high, where guessing mid-gap is 24% off. Any that it didn't find in the gap (8) count as at its edge. That missed our pass mark, since it often mistook the change from one guest to another. As it's run here, 30 levels of 3d metals were 0.19 eV from measured ones on average, or 22% of their mean depth, and mostly too high. Any that it didn't find in the gap (1) count as at its edge. For impurities of all sorts it missed our pass mark in Ge, since it lacked over a fifth of the levels and it often mistook the change from one guest to another: 29 levels were 24% of the gap off on average, and mostly too high. The tests of the method as it's run here weren't blind: the calculation, and our rules for which values count, were refined after results on those cases had been seen, though nothing was fitted to them. With earlier builds and no larger supercell, a blind test passed our mark on 28 levels of Ti to Cu, nearly all in tetrahedral semiconductors, whose depths were 0.18 eV from measured ones on average (21% of the mean depth), though both in gaps of over 3.5 eV were 0.8 eV too high. Formation energies were checked only for 8 interstitial 3d metals in Si, and were 0.43 eV (16%) from measured ones on average, and mostly too low.", "formation_energies": "They are VASP's, and aren't shifted to our DFT code's, since no repeat in that code gave one. Only one of the host's elements is set by our DFT code's formation energy of the host. VASP's PAW files here are lighter, and on 247 binary compounds such files' formation energies differed from our DFT code's by 2% on average, but by up to 0.6 eV an ion in oxides."}, "values": {"stable_charges": null, "transition_levels": null, "formation_energy_with_fermi_level_at_valence_band_top_eV": null, "formation_energy_with_fermi_level_in_mid_gap_eV": null}}, "HSE06": {"method": {"name": "HSE06 supercell at one k-point, with the atoms relaxed from where r²SCAN+rVV10 left them after a search in PBEsol, and corrected for its size", "program": "Our DFT code, after the semilocal runs in VASP 6.6.1, with our own scripts for the search, the relaxations and the size correction", "known_error": "As it's run here, against 45 measured levels of 3d metals on a site (19 in Si or Ge), this method was 0.18 eV off on average, or 16% of the gap (101% at worst), where guessing mid-gap is 24% off. Any that it didn't find in the gap (7) count as at its edge. That missed our pass mark, since it often mistook the change from one guest to another. As it's run here, 30 levels of 3d metals were 0.18 eV from measured ones on average, or 21% of their mean depth. Any that it didn't find in the gap (5) count as at its edge. For impurities of all sorts it missed our pass mark in Ge, since it lacked over a fifth of the levels and it often mistook the change from one guest to another: 30 levels were 24% of the gap off on average, and mostly too high. The tests of the method as it's run here weren't blind: the calculation, and our rules for which values count, were refined after results on those cases had been seen, though nothing was fitted to them."}, "values": {"stable_charges": null, "transition_levels": null}}, "DD-RSH-CAM": {"method": {"name": "DD-RSH-CAM supercell at one k-point, with the atoms relaxed from where r²SCAN+rVV10 left them after a search in PBEsol, and corrected for its size", "program": "Our DFT code, after the semilocal runs in VASP 6.6.1, with our own scripts for the search, the relaxations and the size correction", "known_error": "As it's run here, against 42 measured levels of 3d metals on a site (19 in Si or Ge), this method was 0.23 eV off on average, or 19% of the gap (89% at worst), where guessing mid-gap is 24% off. Any that it didn't find in the gap (7) count as at its edge. That missed our pass mark, since it often mistook the change from one guest to another. It gave no value for 3 more. As it's run here, 27 levels of 3d metals were 0.44 eV from measured ones on average, or 51% of their mean depth. We count that as a miss. Any that it didn't find in the gap (7) count as at its edge. It gave no value for 3 more, which may be the harder ones. For impurities of all sorts it missed our pass mark in Ge, since it lacked over a fifth of the levels and it often mistook the change from one guest to another: 30 levels were 23% of the gap off on average, and mostly too high. The tests of the method as it's run here weren't blind: the calculation, and our rules for which values count, were refined after results on those cases had been seen, though nothing was fitted to them."}, "values": {"stable_charges": null, "transition_levels": null}}}, "agreement": "No functional gave this defect settled charges or levels, so there are none to compare.", "explaining_quantities": {"about": "These are for the first supercell, and the charges that came out stable, except those whose energy is only an estimate. Each functional relaxes from the last one's structure, and stops once it's predicted to gain under 8 meV more (16 in r²SCAN, after its first step), so distances may be a few hundredths of an Å off its own minimum, or still the last one's. One k-point can split bonds that should be equal, by as much as 6% for a soft centre in a narrow gap, and so a splitting of that size doesn't show a real distortion. A guest's move off its site may be false too. Orbitals are Kohn–Sham ones at the supercell's one k-point, which misses the band edges, and count from that functional's own valence-band top with no correction for the cell's charge, so they aren't transition levels. The nearest atoms needn't all be bonded.", "host_band_edges_on_r²SCAN+rVV10's_structure_with_the_mean_potentials_aligned": {"r²SCAN+rVV10": {"valence_band_top_eV": 0.0, "conduction_band_bottom_eV": 0.74}, "HSE06": {"valence_band_top_eV": -0.15, "conduction_band_bottom_eV": 0.91}}, "r²SCAN+rVV10": {"moments_and_shares": "within VASP's atomic spheres", "nearest_atoms_of_the_replaced_atom_Å": {"Se": [2.53, 2.61, 2.61, 2.76, 2.76, 2.83]}, "by_charge": {"+1": {"is_settled": false, "nearest_atoms_Å": {"Se": [2.47, 2.57, 2.57, 2.63, 2.63, 2.65]}, "guest_off_its_site_Å": 0.06, "largest_move_of_a_host_atom_Å": 0.15, "the_cell's_moment_μB": 0, "highest_filled_orbital": {"eV": -0.15, "percent_on_the_guest": 3}, "lowest_empty_orbital": {"eV": 0.93, "percent_on_the_guest": 50}}, "-1": {"is_settled": false, "nearest_atoms_Å": {"Se": [2.43, 2.5, 2.56, 2.64, 2.65, 2.66]}, "guest_off_its_site_Å": 0.17, "largest_move_of_a_host_atom_Å": 0.68, "the_cell's_moment_μB": 0, "highest_filled_orbital": {"eV": 0.12, "percent_on_the_guest": 9}, "lowest_empty_orbital": {"eV": 0.94, "percent_on_the_guest": 18}}}}, "HSE06": {"moments_and_shares": "Hirshfeld's and Voronoi's, in our DFT code", "nearest_atoms_of_the_replaced_atom_Å": {"Se": [2.51, 2.6, 2.6, 2.76, 2.76, 2.83]}, "by_charge": {"+1": {"is_settled": false, "nearest_atoms_Å": {"Se": [2.43, 2.55, 2.55, 2.62, 2.62, 2.62]}, "guest_off_its_site_Å": 0.05, "largest_move_of_a_host_atom_Å": 0.18, "the_cell's_moment_μB": 0, "highest_filled_orbital": {"eV": -0.16, "percent_on_the_guest": 2}, "lowest_empty_orbital": {"eV": 1.33, "percent_on_the_guest": 9}}, "0": {"is_settled": false, "nearest_atoms_Å": {"Se": [2.6, 2.61, 2.63, 2.63, 2.64, 2.65]}, "guest_off_its_site_Å": 0.14, "largest_move_of_a_host_atom_Å": 0.12, "the_cell's_moment_μB": 1, "moment_on_the_guest_μB": 0.91, "highest_filled_orbital": {"eV": -0.01, "percent_on_the_guest": 29}, "lowest_empty_orbital": {"eV": 1.34, "percent_on_the_guest": 2}}, "-2": {"is_settled": false, "nearest_atoms_Å": {"Se": [2.52, 2.61, 2.63, 2.63, 2.65, 2.68]}, "guest_off_its_site_Å": 0.19, "largest_move_of_a_host_atom_Å": 0.7, "the_cell's_moment_μB": 1, "moment_on_the_guest_μB": 0.91, "highest_filled_orbital": {"eV": 0.06, "percent_on_the_guest": 8}, "lowest_empty_orbital": {"eV": 1.33, "percent_on_the_guest": 2}}}}, "DD-RSH-CAM": {"moments_and_shares": "Hirshfeld's and Voronoi's, in our DFT code", "nearest_atoms_of_the_replaced_atom_Å": {"Se": [2.52, 2.6, 2.6, 2.76, 2.76, 2.82]}, "by_charge": {"+1": {"is_settled": false, "nearest_atoms_Å": {"Se": [2.45, 2.55, 2.55, 2.61, 2.62, 2.62]}, "guest_off_its_site_Å": 0.06, "largest_move_of_a_host_atom_Å": 0.18, "the_cell's_moment_μB": 0, "highest_filled_orbital": {"eV": -0.16, "percent_on_the_guest": 2}, "lowest_empty_orbital": {"eV": 1.24, "percent_on_the_guest": 5}}, "0": {"is_settled": false, "nearest_atoms_Å": {"Se": [2.61, 2.62, 2.64, 2.65, 2.65, 2.65]}, "guest_off_its_site_Å": 0.14, "largest_move_of_a_host_atom_Å": 0.12, "the_cell's_moment_μB": 1, "moment_on_the_guest_μB": 0.94, "highest_filled_orbital": {"eV": -0.12, "percent_on_the_guest": 5}, "lowest_empty_orbital": {"eV": 1.25, "percent_on_the_guest": 1}}, "-2": {"is_settled": false, "nearest_atoms_Å": {"Se": [2.54, 2.62, 2.63, 2.64, 2.66, 2.68]}, "guest_off_its_site_Å": 0.18, "largest_move_of_a_host_atom_Å": 0.69, "the_cell's_moment_μB": 1, "moment_on_the_guest_μB": 0.94, "highest_filled_orbital": {"eV": 0.08, "percent_on_the_guest": 3}, "lowest_empty_orbital": {"eV": 1.25, "percent_on_the_guest": 2}}}}}, "structure": {"host": {"relaxed_in": "r²SCAN+rVV10", "relaxed_by": "our DFT code", "cell": {"a": 13.681, "b": 3.733, "c": 9.505, "beta": 94.74}, "sites": [["As", "4i", 0.1153, 0, 0.4327], ["As", "4i", 0.2954, 0, 0.8623], ["Se", "4i", 0.131, 0, 0.966], ["Se", "4i", 0.2728, 0, 0.3345], ["Se", "4i", 0.4666, 0, 0.7111]], "starting_structure": "a measured one from the Crystallography Open Database"}, "defect_in_r²SCAN+rVV10": {"supercell_vectors_Å": [[-0.808, 0.0, 9.471], [6.841, -9.333, 0.016], [6.841, 9.333, 0.016]], "the_16_nearest_atoms_from_the_guest_by_charge_Å": {"+1, not settled": [["Se", -2.23, 0.0, 1.06], ["Se", 0.91, 1.81, 1.58], ["Se", 0.91, -1.81, 1.58], ["Se", -0.79, -1.82, -1.73], ["Se", -0.79, 1.82, -1.73], ["Se", 2.3, 0.0, -1.33], ["As", -1.37, -1.88, 2.66], ["As", -1.37, 1.89, 2.65], ["As", 1.41, -1.9, -2.74], ["As", 1.41, 1.9, -2.74], ["As", 0.01, -3.79, 0.06], ["As", 0.02, 3.8, 0.06], ["Se", -2.31, -3.72, 1.06], ["Se", -2.3, 3.72, 1.06], ["As", -2.16, 0.0, -4.07], ["Se", -0.7, 0.0, 4.6]], "-1, not settled": [["Se", -0.85, 1.69, -1.52], ["Se", -2.17, -0.09, 1.23], ["Se", 0.99, 1.74, 1.61], ["Se", 0.98, -1.86, 1.61], ["Se", -0.74, -1.89, -1.7], ["Se", 2.33, -0.03, -1.29], ["As", -1.31, -1.96, 2.66], ["As", 0.05, 3.59, 0.06], ["As", -1.29, 1.81, 2.82], ["As", 1.47, -1.97, -2.68], ["As", 1.73, 1.84, -2.89], ["As", 0.04, -3.88, 0.2], ["As", -1.91, -0.05, -3.9], ["Se", -2.24, 3.63, 1.2], ["Se", -2.24, -3.71, 1.14], ["Se", 2.51, 3.68, -1.35]]}}}, "notes": {"on all the methods": ["Charges from +1 to −3 were calculated, in a supercell of 50 atoms whose images lie 9.5 Å apart. There, at one mean-value k-point, away from Γ, VASP relaxed 54 defect structures with PBEsol, and then, with r²SCAN+rVV10, the best at each charge that the defect held. A relaxation stops, often at its first step in the second functional, once it is predicted to gain under 4 meV more in the first or 8 meV in the second (16 after its first step), and that gain is counted. One that runs out of steps may have up to 50 meV left. The size correction (after Kumagai and Oba) uses a static permittivity of 13 to 101 by axis. Each of two sites of As had its own search through the charges. The numbers here are for the site As2, on which the defect costs least in PBEsol at a charge of +1.", "The levels on the other site are only for information, and are from r²SCAN+rVV10's energies, counted from HSE06's valence-band top. On As1 it costs 0.79 eV more in mid-gap, and has (+1/−1) at 0.66 eV; (−1/−2) at 0.92 eV.", "Only the nearest neighbours are listed, so longer bonds may be left out.", "An element's sites are numbered in the order in which the structure lists them.", "Every value leaves out spin–orbit coupling, which in r²SCAN+rVV10 hardly changes the host's gap.", "The host was relaxed with its symmetry kept. On a coarser k-mesh that both codes took, VASP's gap with the supercell's PAW files differs from our DFT code's in HSE06 by −0.013 eV (−1.2%), and in DD-RSH-CAM by +0.009 eV (+0.9%).", "DD-RSH-CAM's share of exact exchange comes from the electronic permittivity in r²SCAN, and wasn't made self-consistent. Fitted to the screening in the random-phase approximation on r²SCAN's bands, its inverse range is 1.22 Å⁻¹.", "The search can miss a lower structure. In the quickest 59 settled defects of a random sample, twelve further random starting structures at each charge that they held lowered the least energy at some Fermi level by over 0.1 eV in 8, in r²SCAN's first supercell, and by up to 1.3 eV (26% of that gap). This record's search had no such random structures.", "These energies are the first supercell's alone, at one k-point. ", "To scale any error here, 0.1 eV is 9.4% of this crystal's gap in HSE06. The tests and other runs of ours that the methods' notes cite mostly used earlier builds of the programs."], "on r²SCAN+rVV10": ["The band edges are HSE06's, by our DFT code, 1.1 eV apart, with the top placed by VASP. Aligned by the mean electrostatic potential, HSE06's valence-band top lies 0.15 eV below r²SCAN+rVV10's, and its conduction-band bottom 0.17 eV above r²SCAN+rVV10's, whose gap is 0.74 eV with the supercell's settings. Unless it is said below, a deep level stays put while those edges move, so its depth changes by that edge's shift.", "The defect's levels aren't settled, since at a charge of −3 a rearrangement reached the far half of the cell. Started from the same rearrangement, the perfect supercell gains nothing that matters in PBEsol, so the rearrangement is the defect's own, and reaches too far for this cell.", "The study goes on without counting those runs of the defect, so none of the numbers below is settled. That leaves no calculated state at a charge of −3, though one there may be stable. It may lie far lower, so any formation energy below may be far too high, and any charge beyond those that were calculated is a guess. As the Fermi level rises through the gap, the defect's charge goes from +1 to −1. (+1/−1) lies 0.80 eV above the valence-band top and 0.26 eV below the conduction-band bottom. It takes more than one electron at once, but there the charge 0 lies 0.09 eV higher, so near that a negative U isn't shown.", "At a charge of +1, it has 6 Se at 2.47 to 2.65 Å, where As had 6 Se at 2.53 to 2.85 Å. At a charge of −1, it has 6 Se at 2.43 to 2.66 Å, where As had 6 Se at 2.53 to 2.85 Å.", "Formation energy, not settled: 0.07 eV with the Fermi level in mid-gap (−0.46 eV at the valence-band top and 0.08 eV at the conduction-band bottom), under the conditions of growth that favour the defect most, with chemical potentials, counted from the elements at 0 K, of −3.52 eV for Ti and 0.00 eV for As, in equilibrium with elemental As and solid TiSe₂ from the Materials Project. Where the energy is below zero, the defect would form until it had moved the Fermi level.", "At a charge of −1 the defect can capture a hole from the valence-band top, which frees 0.71 eV. Its luminescence isn't settled, since with the atoms held the charge of 0 didn't stay on the defect, so these numbers are only for information. The atoms then move, by 8.7 amu^½ Å in mass-weighted distance, and give 0.46 eV to phonons, so the emission peaks at 0.25 eV. Of that relaxation, 0.03 eV is the correction for the cell's size, mostly for the ions' polarisation beyond it. The motion and its forces are only those within the cell. By the forces that set off that motion, the phonons' mean energy is 12 meV, and so the Huang–Rhys factor is 38. That makes the band 0.18 eV wide at half its height in the cold, and 0.37 eV at 300 K. The two states' parabolas cross 0.04 eV up, which is the classical barrier to capture without light. Any error in HSE06's gap passes into these energies. This capture is at the level (0/−1), 0.71 eV above the valence-band top and 0.35 eV below the conduction-band bottom. That isn't among the levels above, since the state at a charge of 0 misses being stable by 0.09 eV where it comes nearest. In that state, with one unpaired electron and 75% of the atoms' spin on one Ti, it has 6 Se at 2.56 to 2.66 Å, where As had 6 Se at 2.53 to 2.85 Å.", "At a charge of −3 at least one starting structure didn't settle, or moved atoms too far out for this cell, and is left out. Where Ti has a partly filled d or f shell, its levels are less sure, since r²SCAN misplaces such a shell.", "These further numbers aren't settled. A state at a charge of −3 isn't counted, since a rearrangement reached the far half of the cell. If it is counted, then by r²SCAN+rVV10's own states, at +1, 0, −1, −2 and −3, (−1/−3) lies 0.23 eV below the conduction-band bottom.", "The chemical potentials rest on energies at 0 K in r²SCAN+rVV10, by our DFT code, of the elements, the host and any competing phases, each relaxed within its symmetry and searched for lower magnetic states in small cells. Those phases were picked from lists of known and predicted crystals by earlier calculations and learned potentials' estimates, so one may have been missed. Unmeasured cells that seem to be only the host with a little of the guest weren't counted.", "By these energies, which may misrank them, this crystal lies at least 14 meV per atom above another form of its formula. Competing phases that are at least four fifths that formula were raised by as much for that part of their atoms, or that difference would count many times over."], "on HSE06": ["The defect's levels aren't settled, since at a charge of −3 a rearrangement reached the far half of the cell. Started from the same rearrangement, the perfect supercell gains nothing that matters in PBEsol, so the rearrangement is the defect's own, and reaches too far for this cell. The study goes on without counting those runs of the defect, so none of the numbers below is settled. That leaves no calculated state at a charge of −3, though one there may be stable. It may lie far lower, so any formation energy below may be far too high, and any charge beyond those that were calculated is a guess.", "Our DFT code then relaxed the perfect cell and five of the defect's structures in HSE06, on the same lattice but without dispersion forces. The perfect cell's atoms moved by up to 0.03 Å, which gained 0.09 eV, and the defect's structures were given the same moves beforehand. The valence-band top and the gap of 1.02 eV are HSE06's by our DFT code for the crystal's own cell, whose atoms were relaxed likewise, but on a k-mesh and with its symmetry kept. That narrowed the gap by 0.04 eV.", "At each structure's end our DFT code searched for a lower electronic state, with the net spin free. The atoms were held in that search, so it can miss a state that is lower only once they have moved. For the states that count it found none more than 0.03 eV lower.", "As the Fermi level rises through the gap, the defect's charge goes from +1 to 0, then −2. (+1/0) lies 0.60 eV above the valence-band top and 0.42 eV below the conduction-band bottom. (0/−2) lies 0.87 eV above the valence-band top and 0.15 eV below the conduction-band bottom. It takes more than one electron at once (negative U), and there the charge −1 lies 0.17 eV higher.", "Counting from the valence-band top, the study from r²SCAN+rVV10's energies, in HSE06's gap of 1.06 eV on r²SCAN's structure, has (+1/−1) at 0.80 eV.", "At a charge of +1, it has 6 Se at 2.43 to 2.62 Å, where As had 6 Se at 2.51 to 2.85 Å. At a charge of 0, with one unpaired electron and 86% of the atoms' spin on one Ti, it has 6 Se at 2.60 to 2.65 Å, where As had 6 Se at 2.51 to 2.85 Å. At a charge of −2, with one unpaired electron and 85% of the atoms' spin on one Ti, it has 6 Se at 2.52 to 2.68 Å, where As had 6 Se at 2.51 to 2.85 Å, and one As atom has moved 0.7 Å towards the defect's site.", "The defect's own relaxation in HSE06 gained 0.01 eV at +1, 0.03 eV at 0, 0.06 eV at −1 and 0.29 eV at −2.", "At a charge of 0 the defect can capture a hole from the valence-band top, which frees 0.60 eV. Its luminescence isn't settled, since its levels aren't, so these numbers are only for information. The atoms then move, by 2.7 amu^½ Å in mass-weighted distance, and give 0.28 eV to phonons, so the emission peaks at 0.32 eV. Of that relaxation, 0.10 eV is the correction for the cell's size, mostly for the ions' polarisation beyond it. The motion and its forces are only those within the cell. By the forces that set off that motion, the phonons' mean energy is 20 meV, and so the Huang–Rhys factor is 14. That makes the band 0.18 eV wide at half its height in the cold, and 0.29 eV at 300 K. The two states' parabolas cross 0.09 eV up, which is the classical barrier to capture without light. Any error in HSE06's gap passes into these energies.", "At a charge of −3 at least one starting structure didn't settle, or moved atoms too far out for this cell, and is left out. Where Ti has a partly filled d or f shell, its levels are less sure, since its starting structures and spins come from semilocal functionals, and a hybrid too can misplace such a shell. That near the conduction-band bottom, and at so high a charge, (0/−2) may not lie in the gap at all, given the error of the correction for the cell's size.", "These further numbers aren't settled. A state at a charge of −3 isn't counted, since a rearrangement reached the far half of the cell before the hybrid's own relaxation. If it is counted, then by HSE06's own states, at +1, 0, −1, −2 and −3, the uncounted state at a charge of −3 misses being stable by 0.09 eV."], "on DD-RSH-CAM": ["The defect's levels aren't settled, since at a charge of −3 a rearrangement reached the far half of the cell. Started from the same rearrangement, the perfect supercell gains nothing that matters in PBEsol, so the rearrangement is the defect's own, and reaches too far for this cell. The study goes on without counting those runs of the defect, so none of the numbers below is settled. That leaves no calculated state at a charge of −3, though one there may be stable. It may lie far lower, so any formation energy below may be far too high, and any charge beyond those that were calculated is a guess.", "Our DFT code then relaxed the perfect cell and five of the defect's structures in DD-RSH-CAM, on the same lattice but without dispersion forces. The perfect cell's atoms moved by up to 0.02 Å, which gained 0.05 eV, and the defect's structures were given the same moves beforehand. The valence-band top and the gap of 0.94 eV are DD-RSH-CAM's by our DFT code for the crystal's own cell, whose atoms were relaxed likewise, but on a k-mesh and with its symmetry kept. That narrowed the gap by 0.02 eV. DD-RSH-CAM's share of exact exchange falls from 100% at short range to 6% at long range, which is the inverse of the crystal's electronic permittivity, and is half way between at 0.4 Å.", "At each structure's end our DFT code searched for a lower electronic state, with the net spin free. The atoms were held in that search, so it can miss a state that is lower only once they have moved. For the states that count it found none more than 0.03 eV lower.", "As the Fermi level rises through the gap, the defect's charge goes from +1 to 0, then −2. (+1/0) lies 0.40 eV above the valence-band top and 0.53 eV below the conduction-band bottom. (0/−2) lies 0.84 eV above the valence-band top and 0.10 eV below the conduction-band bottom. It takes more than one electron at once (negative U), and there the charge −1 lies 0.33 eV higher.", "Counting from the valence-band top, the study from r²SCAN+rVV10's energies, in HSE06's gap of 1.1 eV, has (+1/−1) at 0.80 eV. That puts (+1/−1) 0.26 eV below HSE06's conduction-band bottom.", "At a charge of +1, it has 6 Se at 2.45 to 2.62 Å, where As had 6 Se at 2.52 to 2.84 Å. At a charge of 0, with one unpaired electron and 88% of the atoms' spin on one Ti, it has 6 Se at 2.61 to 2.65 Å, where As had 6 Se at 2.52 to 2.84 Å. At a charge of −2, with one unpaired electron and 87% of the atoms' spin on one Ti, it has 6 Se at 2.54 to 2.68 Å, where As had 6 Se at 2.52 to 2.84 Å.", "The defect's own relaxation in DD-RSH-CAM gained 0.02 eV at +1, 0.04 eV at 0, 0.04 eV at −1 and 0.28 eV at −2.", "At a charge of −2 the defect can capture a hole from the valence-band top, which frees 0.51 eV. Its luminescence isn't settled, since its levels aren't, so these numbers are only for information. The atoms then move, by 3.0 amu^½ Å in mass-weighted distance, and give 0.26 eV to phonons, so the emission peaks at 0.25 eV. Of that relaxation, 0.05 eV is the correction for the cell's size, mostly for the ions' polarisation beyond it. The motion and its forces are only those within the cell. By the forces that set off that motion, the phonons' mean energy is 21 meV, and so the Huang–Rhys factor is 12. That makes the band 0.17 eV wide at half its height in the cold, and 0.28 eV at 300 K. The two states' parabolas cross 0.06 eV up, which is the classical barrier to capture without light. Any error in DD-RSH-CAM's gap passes into these energies. This capture is at the level (−1/−2), 0.51 eV above the valence-band top and 0.43 eV below the conduction-band bottom. That isn't among the levels above, since the state at a charge of −1 misses being stable by 0.33 eV where it comes nearest. In that state, it has 6 Se at 2.43 to 2.64 Å, where As had 6 Se at 2.52 to 2.84 Å, and one As atom has moved 0.7 Å towards the defect's site.", "At a charge of −3 at least one starting structure didn't settle, or moved atoms too far out for this cell, and is left out. Where Ti has a partly filled d or f shell, its levels are less sure, since its starting structures and spins come from semilocal functionals, and a hybrid too can misplace such a shell. That near the conduction-band bottom, and at so high a charge, (0/−2) may not lie in the gap at all, given the error of the correction for the cell's size.", "These further numbers aren't settled. A state at a charge of −3 isn't counted, since a rearrangement reached the far half of the cell before the hybrid's own relaxation. If it is counted, then by DD-RSH-CAM's own states, at +1, 0, −1, −2 and −3, the uncounted state at a charge of −3 misses being stable by 0.24 eV."]}, "run_times": ["HSE06 single point, with a search for lower states, in our DFT code, 2 runs (50 atoms): 116 to 201 s each on 8 vCPUs (Intel Xeon).", "HSE06 relaxation, with a search for lower states, in our DFT code, 7 runs (50 atoms): 228 to 1,731 s each on 8 vCPUs (Intel Xeon).", "HSE06 band edges of the host in our DFT code, 2 runs (10 atoms): 59 to 85 s each on 16 vCPUs (Intel Xeon).", "HSE06 relaxation of the host's own cell in our DFT code (10 atoms): 69 s on 8 vCPUs (AMD EPYC).", "DD-RSH-CAM single point, with a search for lower states, in our DFT code, 2 runs (50 atoms): 116 to 426 s each on 8 vCPUs (AMD EPYC, Intel Xeon).", "DD-RSH-CAM relaxation, with a search for lower states, in our DFT code, 7 runs (50 atoms): 553 to 1,986 s each on 8 vCPUs (AMD EPYC, Intel Xeon).", "DD-RSH-CAM band edges of the host in our DFT code, 2 runs (10 atoms): 74 to 125 s each on 16 vCPUs (Intel Xeon).", "DD-RSH-CAM relaxation of the host's own cell in our DFT code (10 atoms): 66 s on 8 vCPUs (AMD EPYC)."]}